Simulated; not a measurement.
{"formula": "SrCaRu2Si4", "space_group": "Pm", "property": "electric field gradients and quadrupole couplings", "method": {"name": "r²SCAN", "program": "dft", "known_error": "In our tests on 74 crystals, 83 quadrupole couplings of various elements lay typically 10% from the measured ones, and within 25% four times in five, though small ones can be far off."}, "notes": ["The gradients are for atoms at rest. Vzz is the tensor's principal value of largest size. A coupling is the size of eQVzz/h, for the isotope's tabulated quadrupole moment Q (Stone, IAEA, INDC(NDS)-0833, 2021). A site's number counts its element's sites in the structure's order."], "caution": "Some of these results are doubtful; see the notes after them.", "values": {"sites": {"Sr": {"Vzz_1e21_V_per_m2": 0.69, "asymmetry": 0.77, "isotope": "87Sr", "quadrupole_coupling_size_MHz": 5.12, "highest_NQR_line_MHz": 0.811}, "Ca": {"Vzz_1e21_V_per_m2": -0.21, "asymmetry": 0.54, "Vzz_axis": "towards a neighbouring Si", "isotope": "43Ca", "quadrupole_coupling_size_MHz": 0.209, "highest_NQR_line_MHz": 0.043}, "Ru1": {"Vzz_1e21_V_per_m2": 3.88, "asymmetry": 0.53, "isotope": "101Ru", "quadrupole_coupling_size_MHz": 43.1, "highest_NQR_line_MHz": 12.3}, "Ru2": {"Vzz_1e21_V_per_m2": 4.14, "asymmetry": 0.14, "isotope": "101Ru", "quadrupole_coupling_size_MHz": 46.0, "highest_NQR_line_MHz": 13.8}, "Si1": {"Vzz_1e21_V_per_m2": 1.74, "asymmetry": 0.91}, "Si2": {"Vzz_1e21_V_per_m2": -2.88, "asymmetry": 0.76}, "Si3": {"Vzz_1e21_V_per_m2": 2.27, "asymmetry": 0.67}, "Si4": {"Vzz_1e21_V_per_m2": 1.7, "asymmetry": 0.79}}}, "structure": {"cell": {"a": 4.582, "b": 3.994, "c": 8.355, "beta": 102.56}, "sites": [["Sr", "1a", 0, 0, 0], ["Ca", "1b", 0.1582, 0.5, 0.3949], ["Ru", "1a", 0.6969, 0, 0.5796], ["Ru", "1b", 0.456, 0.5, 0.8048], ["Si", "1a", 0.2458, 0, 0.6822], ["Si", "1a", 0.6101, 0, 0.2886], ["Si", "1b", 0.5477, 0.5, 0.1068], ["Si", "1b", 0.9075, 0.5, 0.6997]], "relaxed_in": "r²SCAN", "starting_structure": "a calculated one from the Open Quantum Materials Database"}, "ground_state": {"method": "r²SCAN", "program": "dft", "energy_above_hull_meV_per_atom": 11, "magnetic_order": "none"}, "notes_on_the_results": {"notes": ["At Sr, Ru1, Ru2, Si1, Si2, Si3 and Si4, a coarser mesh of k-points may change the gradient by up to a quarter, or by 0.04 × 10²¹ V/m² where it is small.", "Where the asymmetry is near 1, Vzz's sign and axis say little."]}, "run_times": {"this_property": ["r²SCAN single point with electric field gradients, 2 runs (8 atoms): 18 s (1,248 k-points) and 35 s (2,640 k-points) on 16 vCPUs (AMD EPYC)."]}}